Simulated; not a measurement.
{"formula": "Zn3P2S8", "space_group": "P-4n2", "property": "relaxed structure and ground state", "method": {"name": "BLYP", "program": "dft", "in_general": "The crystal is relaxed with density functional theory in a plane-wave PAW code, using BLYP, a GGA functional, with spin. DFT starts from a learned potential's guess (PET-MAD or PET-OMat) where that lies near the starting structure, and from the starting structure too where the guess goes far. A few collinear magnetic orders are tried wherever a moment survives, and the relaxation keeps the starting symmetry unless such an order lowers it. All this is at 0 K, for perfectly ordered crystals, without zero-point energy, spin–orbit coupling, a Hubbard U or long-range dispersion forces."}, "structure": {"cell": {"a": 8.109, "c": 9.409}, "sites": [["Zn", "2a", 0, 0, 0], ["Zn", "4h", 0, 0.5, 0.0149], ["P", "4f", 0.2409, 0.2591, 0.25], ["S", "8i", 0.0285, 0.7505, 0.8616], ["S", "8i", 0.036, 0.2406, 0.3764]], "relaxed_in": "BLYP", "starting_structure": "a measured one from the Crystallography Open Database", "before_relaxation": {"space_group": "P-4n2", "cell": {"a": 7.823, "c": 9.053}, "sites": [["Zn", "2a", 0, 0, 0], ["Zn", "4h", 0, 0.5, 0.0191], ["P", "4f", 0.2446, 0.2554, 0.25], ["S", "8i", 0.0216, 0.747, 0.8615], ["S", "8i", 0.0325, 0.234, 0.374]]}}, "values": {"volume_Å3_per_atom": 23.8, "density_g_per_cm3": 2.76, "formation_energy_eV_per_atom": -0.463, "band_gap_eV": 2.04, "least_direct_gap_eV": 2.04, "magnetic_order": "none"}, "measured": ["Measured at an unlisted temperature: a = 7.823 Å and c = 9.053 Å (Jörgens et al., Zeitschrift für anorganische und allgemeine Chemie 628, 1765, 2002; COD 1531661). The relaxed volume is 11.7% larger. In the measured cell, the relaxed fractional coordinates put every atom within 0.07 Å of its measured place."], "notes_on_the_results": {"notes": ["Relaxed Zn₃P₂S₈: space group P-4n2, 26 atoms in the primitive cell, 23.80 Å³ per atom, 2.76 g/cm³", "Neighbours: Zn1 has 4 S at 2.42 Å [ZnS₄ tetrahedron, angles 107 to 115°]. Zn2 has 4 S (2 at 2.36 and 2 at 2.50 Å) [ZnS₄ tetrahedron, angles 103 to 129°]. P has 4 S (2 at 2.05 and 2 at 2.15 Å). S1 has 1 P at 2.15 Å and 2 Zn at 2.42 and 2.50 Å. S2 has 1 P at 2.05 Å and 1 Zn at 2.36 Å (P–S–Zn 107°).", "Formation energy: −0.463 eV per atom, from hcp Zn (space group P6_3/mmc), black P (space group Cmce; measured enthalpies usually start from red P or else from white P, which lies higher) and orthorhombic S₈ (space group Fddd).", "Magnetism: no moments survive from a start with parallel spins.", "Band gap (BLYP): 2.04 eV, direct, at Γ."]}, "run_times": {"this_calculation": ["The learned potential PET-MAD, first guess at the structure, which DFT may not use (26 atoms): 10 s on 4 vCPUs (AMD EPYC).", "BLYP single point, 2 runs (26 atoms): 19 s (64 k-points) and 20 s (3×3×3 k-mesh, spin-polarised) on 4 vCPUs (AMD EPYC).", "BLYP relaxation (26 atoms, 3×3×3 k-mesh, 8 steps): 29 s on 4 vCPUs (AMD EPYC).", "BLYP single point with band energies (26 atoms, 3×3×3 k-mesh, bands at 52 k-points): 18 s on 16 vCPUs (AMD EPYC).", "BLYP single point with band energies (26 atoms, 3×3×3 k-mesh, bands at 5 k-points): 12 s on 4 vCPUs (AMD EPYC).", "Together these used 11 vCPU-minutes."]}}